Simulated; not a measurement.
{"formula": "La4SnPSe2", "space_group": "P2/m", "property": "Bader charges", "method": {"name": "r²SCAN+rVV10, with Bader's analysis of the density", "program": "our DFT code", "known_error": "In our tests on over 100 crystals, our DFT code's and VASP's mean charges of an element differed by 0.01 e in the median, and by about 0.3 e at most, in perchlorates, where our DFT code's match a calculation with all the electrons."}, "notes": ["Sites are numbered by element in the order of the structure's list, and are given only where an element's atoms differ by 0.05 e or more.", "A Bader charge is not an oxidation state: in a salt it's usually smaller, and in an alloy it also counts how the atoms share the space.", "Our own script averages the atoms' charges, and gives any maximum of the density on a bond between two like atoms of a non-metal or metalloid to those atoms.", "Electrons between the atoms, as in an electride, count as an atom's unless the density has a maximum there.", "The values leave out spin–orbit coupling."], "values": {"mean_charges_e": {"La": 1.6, "Sn": -1.73, "P": -1.82, "Se": -1.42}, "charges_of_unlike_sites_e": {"La1": 1.64, "La2": 1.56}, "mean_basin_volumes_Å3": {"La": 23.8, "Sn": 41.1, "P": 34.3, "Se": 34.8}}, "structure": {"cell": {"a": 7.598, "b": 4.398, "c": 7.619, "beta": 109.51}, "sites": [["La", "2m", 0.2406, 0, 0.7382], ["La", "2n", 0.2489, 0.5, 0.2587], ["Sn", "1a", 0, 0, 0], ["P", "1f", 0, 0.5, 0.5], ["Se", "1e", 0.5, 0.5, 0], ["Se", "1g", 0.5, 0, 0.5]], "relaxed_in": "r²SCAN+rVV10", "starting_structure": "a calculated one from the Alexandria database"}, "ground_state": {"method": "r²SCAN+rVV10", "program": "our DFT code", "energy_above_hull_meV_per_atom": 44, "magnetic_order": "none"}, "run_times": {"this_property": ["Our DFT code, r²SCAN+rVV10 single point with Bader charges (8 atoms, 384 k-points): 12 s on 16 vCPUs (AMD EPYC)."]}}